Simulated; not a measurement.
{"formula": "Ba3Ti2O7", "space_group": "Fmm2", "property": "piezoelectric response", "method": {"name": "r²SCAN, from the Berry phases and stresses of strained cells, the Born charges and the vibrations at Γ, at 0 K", "program": "dft", "known_error": "In our tests of r²SCAN on three crystals like wurtzite, d₃₃ was 2 to 20% from the measured one, and a soft crystal's coefficients, or those whose electrons' and atoms' parts largely cancel, can be much further off."}, "notes": ["The coefficients are the independent ones of one domain, in Voigt's notation, with x along a and y in the plane of a and b. e is for a held strain, and d for a free crystal.", "The remaining notes are on the crystal's structure and ground state.", "The gap in r²SCAN is typically 20 to 30% too narrow, by our tests."], "values": {"largest_longitudinal_e_C_per_m2": 4.78, "largest_longitudinal_d_pC_per_N": 62.6, "largest_shear_d_pC_per_N": 135, "size_of_hydrostatic_d_pC_per_N": 25.7, "largest_longitudinal_g_mV_m_per_N": 93.7, "largest_thickness_coupling_k2_percent": 33.1, "largest_shear_thickness_coupling_k2_percent": 53.8, "largest_clamped_film_e31f_C_per_m2": 4.38, "largest_harvesting_figure_GPa": 29.1, "e_C_per_m2": {"e15": -3.71, "e24": -0.13, "e31": -2.46, "e32": -0.32, "e33": -3.62}, "d_pC_per_N": {"d15": -135, "d24": -2.4, "d31": -14.5, "d32": 12.5, "d33": -23.7}, "elastic_constants_GPa": {"C11": 219, "C12": 76.1, "C13": 9.9, "C22": 204, "C23": 74.3, "C33": 186, "C44": 53.4, "C55": 27.5, "C66": 53.9}}, "structure": {"cell": {"a": 5.697, "b": 21.234, "c": 5.714}, "sites": [["Ba", "4a", 0, 0, 0], ["Ba", "8c", 0, 0.1835, 0.0013], ["Ti", "8c", 0, 0.0949, 0.4881], ["O", "4a", 0, 0, 0.515], ["O", "8c", 0, 0.1861, 0.5145], ["O", "16e", 0.2449, 0.0945, 0.266]], "relaxed_in": "r²SCAN", "starting_structure": "a calculated one from the Materials Project"}, "ground_state": {"method": "r²SCAN", "program": "dft", "energy_above_hull_meV_per_atom": 5, "magnetic_order": "none"}, "notes_on_the_results": {"notes": ["The longitudinal e is largest in size along (x, y, z) = (0.69, 0.00, 0.73), at −4.78 C/m². Of that, +0.23 comes from the electrons with the atoms held, and −5.01 from the atoms' shifts.", "A plate's most nearly longitudinal thickness vibration has a coupling k² of up to 33.1%, with the plate's normal along (x, y, z) = (0.65, 0.00, 0.76). Along it, the static permittivity with the cell held is 38.9, and the stiffness against stretching is 133 GPa. A shear thickness vibration's k² is up to 53.8%, with the normal along a.", "In a film that its substrate holds in the plane, the transverse coefficient e₃₁,f, which is the charge on its faces for a stretch in the plane, is up to 4.38 C/m² in size, with the film's normal along (x, y, z) = (0.92, 0.00, 0.39). The harvesting figure e₃₁,f²/ε is up to 29.1 GPa, with the normal along (x, y, z) = (0.89, 0.00, 0.45), where the film's relative permittivity is 72.2.", "In size, the largest longitudinal d is 62.6 pC/N, along (x, y, z) = (0.78, 0.00, 0.63). The largest voltage coefficient g of a plate with electrodes on its faces, which is d over the free crystal's permittivity, both along its normal, is 93.7 mV m/N, along (x, y, z) = (0.63, 0.00, 0.77). The largest shear coefficient of any cut is 135 pC/N in size, with the field along a, and the shear in a plane that contains the field. The hydrostatic coefficient, which is the polarisation that an equal pressure on all sides gives, is 25.7 pC/N in size. For a field along the polar axis, in whichever sense gives the larger result, the least of the three principal strain coefficients is −12.5 pC/N."]}, "run_times": {"this_property": ["r²SCAN DFPT Γ-point phonons, permittivity and Born charges with their ground state (12 atoms, 96 k-points, 192-point k-mesh for the field's response in a reduced basis): 5.5 min on 16 vCPUs (AMD EPYC).", "r²SCAN single point with Berry-phase polarisation, 7 runs (12 atoms, 6×6×6 k-mesh): 34 to 44 s each on 4 vCPUs (AMD EPYC), summing to 4.7 min.", "Together these used 1.8 vCPU-hours."]}}